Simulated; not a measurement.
{"subject": "Segregation of O as an interstitial to the coincidence interface of C54 TiSi2(001) with bcc Ta(110)", "series": ["Guests as interstitials at the coincidence interface of C54 TiSi2(001) with bcc Ta(110), in which the guest changes", "O as an interstitial at the interfaces of TiSi2 (C54), in which the other material or the faces that meet changes"], "method": "Plane-wave PAW r²SCAN, at a cutoff of 540 eV, with no spin–orbit coupling, zero-point energy or entropy. The periodic cell has 168 sites and one guest for every 1.18 nm² of the interface, 8.2 Å from its images. Its size is fixed, and its second interface, whose atoms are held, is 13.0 Å away across the TiSi2. The learned potential PET-MAD proposed forms at the interface from 66 starts. r²SCAN relaxed 7 of those forms, mostly the likeliest to be lowest. The perfect crystal, in a cell of 96 sites, was searched likewise. The potential also started the guest on the host's sites, with that atom pushed into a hole or onto the face, and in further holes. Forms that DFT found lower from those are included. Throughout, the perfect crystal included, the guest is an added atom. It may prefer another sort of site, which isn't compared here. A guest beside a vacancy wasn't tried, and a large one may lie lower there. Nor was it tried on the sites of the Ta or inside that, where it may lie lower. Relaxations ran to 0.015 eV/Å, looser than the program's default, on 3 k-points with a Gaussian smearing of 0.25 eV. Each energy is a single point on 22 k-points, at a smearing of 0.15 eV, with a search for lower electronic states, extrapolated to no smearing. In those the program solves a few k-points and interpolates to the rest, which isn't its default, and the search's trials take a coarser mesh. The other cells' meshes are about as dense. The other methods are such single points on r²SCAN's lowest structures, scaled to their own volume of TiSi2: PBEsol (510 eV, lengths × 0.996) and RPBE (510 eV, lengths × 1.0114). Neighbours are an element's atoms up to 1.25 times as far as its nearest. A segregation energy is a form's energy less that of the guest's lowest form in the perfect crystal, so a negative one means that the interface binds it. Whether the guest would dissolve or precipitate isn't tested.", "known_errors": "In our tests on 6 cases at interfaces, twice the area moved the lowest segregation energy by 0.04 eV on average (8% of the mean size, and at most 0.11 eV), and the change in the work of separation by 0.07 eV on average (8% of the mean size, and at most 0.18 eV). Harder searches on other potentials found a form over 0.05 eV lower, in the bulk or at the interface, in none of 20 random cases, and on the faces in 4 of 20. None of those tests had a compound wire or SiO2. An added guest in a conducting compound has many forms. ", "lab_check": "Too few measurements could be compared to pass or fail our segregation energies at interfaces. Against the only one, a loosely measured enthalpy at Al's interface with Al₂O₃, r²SCAN bound the guest too weakly, by 57% of the measured size.", "clean_interface": {"method": "r²SCAN", "surface_cells_of_wire_and_partner": [6, 15], "angle_between_their_shortest_lattice_vectors_deg": 10.7, "wire_strain_percent": 0, "partner_principal_strains_percent": [1.6, 0.2], "wire_thickness_A": 13.0, "partner_thickness_A": 9.3, "wire_atoms_in_a_full_layer": 18, "wire_atoms_added_at_the_interface": 0, "wires_outer_layers": [{"atoms": 18, "spacing_from_the_partners_first_layer_A": 2.25}], "pairs_across_the_interface": {"Si-Ta": {"shortest_A": 2.52, "within_3.37_A": {"pairs_per_nm2": 28.8, "mean_A": 2.77}}, "Ti-Ta": {"shortest_A": 2.63, "within_3.96_A": {"pairs_per_nm2": 22.9, "mean_A": 3.26}}}, "work_of_separation_J_m2": 3.99, "work_of_adhesion_against_a_perfect_face_J_m2": 3.99, "work_of_parting_one_layer_within_the_wire_J_m2": 2.99, "found_by": "learned potentials' searches over translations and the number of the wire's formula units, with the lowest forms relaxed in r²SCAN. The orientation and termination were chosen, and the interface was kept sharp."}, "in_the_perfect_crystal": [{"form": "interstitial", "r²SCAN": {"nearest_site_of_the_clean_cell_A": 1.44, "guest_to_neighbours_A": {"Si": [1.75, 1.76], "Ti": [1.94, 2.35, 2.35]}, "guest_Voronoi_volume_A3": 9.5, "largest_move_of_the_host_A": 0.37, "guest_Bader_charge_e": -1.71}}, {"form": "interstitial", "r²SCAN": {"nearest_site_of_the_clean_cell_A": 1.26, "guest_to_neighbours_A": {"Si": [1.68, 1.68], "Ti": [2.24, 2.24]}, "guest_Voronoi_volume_A3": 9.8, "largest_move_of_the_host_A": 0.45, "guest_Bader_charge_e": -1.77, "above_the_lowest_eV": 0.04}}], "at_the_interface": [{"form": "interstitial, 1.4 Å from the plane, towards the Ta", "such_places_per_nm2": 0.85, "r²SCAN": {"nearest_site_of_the_clean_cell_A": 1.53, "guest_to_neighbours_A": {"Ta": [2.05, 2.09, 2.09, 2.17, 2.24]}, "guest_Voronoi_volume_A3": 11.2, "largest_move_of_the_host_A": 0.55, "guest_Bader_charge_e": -1.39, "segregation_energy_eV": -2.97}}, {"form": "interstitial, 1.2 Å from the plane, towards the Ta", "such_places_per_nm2": 0.85, "r²SCAN": {"nearest_site_of_the_clean_cell_A": 1.69, "guest_to_neighbours_A": {"Ta": [2.03, 2.06, 2.22, 2.22, 2.26], "Ti": [2.36]}, "guest_Voronoi_volume_A3": 10.5, "largest_move_of_the_host_A": 0.41, "guest_Bader_charge_e": -1.42, "segregation_energy_eV": -2.82}}, {"form": "interstitial, 1.4 Å from the plane, towards the Ta", "such_places_per_nm2": 0.85, "r²SCAN": {"nearest_site_of_the_clean_cell_A": 1.69, "guest_to_neighbours_A": {"Ta": [2.02, 2.07, 2.1, 2.2, 2.26]}, "guest_Voronoi_volume_A3": 11.0, "largest_move_of_the_host_A": 0.34, "guest_Bader_charge_e": -1.39, "segregation_energy_eV": -2.52}}, {"form": "interstitial, on the plane", "such_places_per_nm2": 0.85, "r²SCAN": {"nearest_site_of_the_clean_cell_A": 1.64, "guest_to_neighbours_A": {"Si": [1.82], "Ti": [2.07], "Ta": [2.13, 2.14, 2.16]}, "guest_Voronoi_volume_A3": 10.5, "largest_move_of_the_host_A": 0.38, "guest_Bader_charge_e": -1.55, "segregation_energy_eV": -2.28}}, {"form": "interstitial, on the plane", "such_places_per_nm2": 0.85, "r²SCAN": {"nearest_site_of_the_clean_cell_A": 1.81, "guest_to_neighbours_A": {"Ta": [2.06, 2.08, 2.24], "Ti": [2.07, 2.08], "Si": [2.39]}, "guest_Voronoi_volume_A3": 10.1, "largest_move_of_the_host_A": 0.88, "guest_Bader_charge_e": -1.39, "segregation_energy_eV": -2.11}}, {"form": "interstitial, 0.2 Å from the plane, towards the Ta", "such_places_per_nm2": 0.85, "r²SCAN": {"nearest_site_of_the_clean_cell_A": 1.83, "guest_to_neighbours_A": {"Ti": [1.95], "Ta": [2.02, 2.07, 2.08], "Si": [2.43, 2.72, 2.87]}, "guest_Voronoi_volume_A3": 10.5, "largest_move_of_the_host_A": 0.47, "guest_Bader_charge_e": -1.35, "segregation_energy_eV": -2.03}}], "lowest_form": {"segregation_energy_eV": {"r²SCAN": -2.97, "PBEsol": -2.89, "RPBE": -2.73}, "agreement": "The methods agree on the sign. In r²SCAN, PBEsol and RPBE the interface binds the guest. They span 0.24 eV, or 8% of the largest."}, "cohesion": {"method": "The cell is parted between its two materials by 13 Å of vacuum, with a dipole correction, and relaxed. The change in the work of separation is the guest's energy on the faces less that in its lowest form at the interface (Rice and Wang's measure), so a positive one strengthens it and a negative one embrittles it. This is ideal brittle parting, with no plasticity, and it matters only as far as the guest gathers there. r²SCAN relaxed 8 of the potential's forms on the faces. The two materials stay joined at the cell's second interface.", "lab_check": "This sort missed its lab check, of the sign of a guest's effect on adhesion. With the guest in the lowest form that counted on either face, r²SCAN (in some cases r²SCAN+rVV10) had the right sign in 12 of 13 cases where it lowers a measured adhesion, and in 6 of 11 where it raises one (3 of 11 before we found values on oxides' faces unsound, and stopped counting them). With the guest kept on the wire's face those were 9 of 13 and 9 of 11. Most of the measurements are loose, and a bare face can be far more reactive than a real one.", "with_the_guest_on_the_face_of_the_wire": {"form": "added, 0.5 Å beneath the outermost plane of the face of TiSi2, though open to the vacuum", "r²SCAN": {"guest_to_neighbours_A": {"Si": [1.76], "Ti": [2.06, 2.08, 2.24]}, "largest_move_of_the_host_A": 1.04, "guest_Bader_charge_e": -1.53, "change_in_work_function_eV": 0.05, "segregation_energy_eV": -3.44}, "change_in_work_of_separation_eV_per_guest": {"r²SCAN": -0.47, "PBEsol": -0.45, "RPBE": -0.59}, "at_this_coverage": {"r²SCAN": {"J_m2": -0.06, "percent_of_the_clean_work": -1.6}}, "agreement": "The methods agree on the sign. In r²SCAN, PBEsol and RPBE it lowers the work of this parting, which isn't the easiest. They span 0.14 eV, or 24% of the largest."}, "with_the_guest_on_the_face_of_the_other_material": {"form": "added, 1.1 Å beyond the outermost plane of the face of Ta", "r²SCAN": {"guest_to_neighbours_A": {"Ta": [2.03, 2.04, 2.06]}, "largest_move_of_the_host_A": 0.27, "guest_Bader_charge_e": -1.28, "change_in_work_function_eV": -0.12, "segregation_energy_eV": -4.33}, "change_in_work_of_separation_eV_per_guest": {"r²SCAN": -1.36, "PBEsol": -1.21, "RPBE": -1.46}, "at_this_coverage": {"r²SCAN": {"J_m2": -0.18, "percent_of_the_clean_work": -4.6}}, "agreement": "The methods agree on the sign. In r²SCAN, PBEsol and RPBE it lowers the work of separation of the interface. They span 0.25 eV, or 17% of the largest."}, "notes_on_the_results": {"doubts": ["The clean TiSi2 parts more easily within itself, so this isn't where the joint would break, and its own atoms may also gain by staying on the other face."]}}, "structure": {"about": "The lowest form at the interface, relaxed in r²SCAN, in Å, from the guest outwards. The interface is normal to z.", "cell": [[7.115, 4.132, 0.0], [-7.2, 12.397, 0.0], [-0.696, -0.147, 22.299]], "atoms": "O 0.00 0.00 0.00; Ta -0.87 -1.81 -0.43; Ta 0.01 0.14 2.08; Ta 0.78 1.91 -0.39; Ta 1.98 -0.88 -0.08; Ta -1.94 1.09 -0.30; Si -0.33 1.06 -2.62; Si -0.28 -1.41 -2.87; Ti 2.27 -0.05 -2.60; Ta 1.49 -2.35 2.13; Ta -2.83 -0.41 2.04; Ta -1.36 2.65 2.05; Ta 2.87 0.75 2.09; Si 1.75 -2.59 -2.19; Ti -2.69 -0.29 -2.70; Ta -1.39 -2.90 2.07; Ta 0.91 -3.97 -0.17; Ta 1.48 3.25 1.99; Ta -3.62 -1.94 -0.30; Si 2.05 2.66 -2.51; Ta -0.66 4.35 -0.15; Si -2.91 2.32 -2.49; Si -2.44 -2.90 -2.49; Ti -0.42 3.64 -2.70; Ta -0.64 -1.33 4.42; Ta 0.76 1.68 4.38; Si 0.89 0.43 -4.73; Ta -2.17 -4.41 -0.32; Ta -2.06 1.15 4.33; Ta 2.18 -0.77 4.36; Ta 3.76 -3.19 -0.37; Ti -0.27 -4.22 -2.63; Ta -3.41 3.63 -0.28; Ta -4.92 0.66 -0.51; Ta -4.18 2.13 1.98; Ta 4.35 -1.73 2.04; Si -1.47 -0.92 -4.85; Ti -1.53 1.81 -4.76; Ti 1.02 -2.35 -4.73; Si 4.69 -1.73 -2.48; Ta 0.09 -5.33 2.08; Si 0.87 3.20 -4.79; Si 3.40 -0.92 -4.69; Ta -3.51 -1.86 4.33; Ta 0.82 -3.81 4.42; Si -5.01 1.02 -3.01; Ta 3.03 -4.76 2.01; Ta -0.66 4.16 4.29; Ti 3.27 1.82 -4.72; Ta 0.11 5.75 2.04; Si -1.47 -3.69 -4.76; Ta -2.74 5.20 2.03; Si -3.84 0.36 -4.93; Si -2.77 5.13 -2.34; Si 3.39 -4.92 -2.28; Si -0.02 6.04 -2.12; Ta -2.03 -4.33 4.36; Ta -4.89 0.61 4.30; Ta 3.72 -3.23 4.32; Ta -3.46 3.66 4.35; Ta -0.53 -6.71 -0.43; Si -1.70 4.53 -4.71; Ta 2.36 -6.36 -0.40; Si 3.34 -3.80 -4.55; Ti -5.17 3.66 -2.61; Ta 0.01 0.18 6.85; Si -3.95 3.16 -4.78; Si 0.92 -0.94 -6.85; Si 0.94 -5.02 -4.76; Ta -2.05 6.78 -0.32; Ta -6.32 3.23 -0.11; Si 0.88 -6.49 -2.75; Si -1.57 0.44 -6.93; Ti 0.85 1.79 -6.90; Ta 2.90 0.70 6.59; Ta -2.88 -0.32 6.64; Ta 1.62 -2.34 6.73; Ta -1.38 2.77 6.65; Ta -1.37 -2.72 6.72; Ta 5.86 -4.14 2.00; Ti -1.51 -2.33 -6.92; Ta 1.46 3.21 6.67; Ta -5.55 4.69 2.05; Si 3.21 0.39 -6.87; Ti 0.65 5.95 -4.79; Ti 5.92 -4.13 -2.75; Si -1.53 3.20 -6.89; Ti 5.69 -2.29 -4.83; Si 0.86 -3.71 -6.87; Ti 3.28 -2.37 -6.82; Ta 2.33 -6.24 4.34; Si -3.87 -0.99 -6.96; Ta -0.54 -6.76 4.35; Ta 4.46 -1.62 6.60; Ta -4.22 2.06 6.71; Ti -3.93 1.81 -6.95; Ta -6.27 3.18 4.28; Ta -2.06 6.73 4.31; Si 0.78 4.53 -6.93; Ta 0.09 5.74 6.27; Ti 3.17 -6.50 -4.56; Ta 0.23 -5.25 6.85; Si -1.45 -5.05 -6.92; Ta 3.14 -4.73 6.65; Ta -2.72 5.28 6.72; Ti -0.31 -0.29 -8.98; Si 5.58 -5.06 -4.99; Si 2.41 -0.90 8.75; Si 3.32 -5.11 -6.79; Si -3.99 4.53 -6.86; Si -6.43 4.45 -4.75; Si -1.94 -1.13 8.88; Ti -1.56 5.89 -6.96; Si 2.08 1.13 -9.00; Si 2.04 -1.69 -8.93; Si -0.40 2.48 -9.00; Si 0.11 2.90 8.89; Si 0.16 0.26 9.35; Ti -2.23 1.51 9.02; Ti 0.13 -2.53 9.11; Si -0.27 -3.02 -8.98; Ti 0.88 -6.48 -6.86; Ti 2.56 1.76 8.99; Si -2.70 1.11 -9.08; Si -2.73 -1.66 -9.09; Si 5.61 -3.71 -6.99; Ta -5.55 4.57 6.65; Ta 5.91 -4.14 6.67; Si -6.28 3.18 -6.95; Si -4.62 0.33 8.75; Si -2.15 -4.15 8.75; Si 2.21 -3.91 8.90; Ti 2.01 3.86 -9.07; Ti 4.43 -0.28 -9.05; Si -2.22 4.20 8.96; Ti -2.76 3.85 -9.03; Ti 2.07 -4.43 -8.96; Si -0.34 5.25 -9.09; Si 4.45 -3.02 -9.07; Ti 4.82 -2.67 9.00; Ti 0.09 5.74 8.88; Si -4.71 3.15 8.95; Si -5.17 2.44 -9.09; Si -0.34 -5.85 -9.01; Si 0.11 -5.31 9.34; Si -0.37 1.11 -11.06; Si -0.38 -1.69 -11.10; Ti 2.11 -0.31 -11.05; Si 1.30 2.30 11.11; Ti 2.49 -6.56 9.02; Si -2.31 7.02 8.76; Ti -3.42 -0.42 11.04; Si -5.10 5.22 -8.99; Si 4.38 -5.82 -9.05; Si 2.06 -3.03 -11.09; Si 3.77 0.97 11.08; Ti -1.05 3.67 11.11; Si 3.65 -1.85 11.10; Si -3.50 2.33 11.10; Ti -0.42 -4.40 -11.05; Si 0.15 -7.95 8.88; Ti -0.39 7.95 -9.10; Si 1.35 5.09 11.02; Ti 3.71 -4.59 11.05; Si 2.06 -5.82 -11.05; Si -3.40 5.06 11.10; Si -1.14 6.42 11.02; Si 6.10 -3.18 11.10; Ti -5.86 3.72 11.12"}, "run_times": ["relaxations with the learned potential PET-MAD, which propose the guest's sites, 4 runs (96 to 168 atoms): 152 to 461 s each on 16 vCPUs (AMD EPYC, Intel Xeon).", "r²SCAN relaxation, 20 runs (96 to 169 atoms): 93 to 1,106 s each on 8 vCPUs (AMD EPYC, Intel Xeon).", "r²SCAN single point, with a search for lower electronic states, in the DFT code, 3 runs (96 to 97 atoms): 325 to 349 s each on 8 vCPUs (AMD EPYC).", "PBEsol stresses of the perfect crystal, for its lattice, in the DFT code (6 atoms): 76 s on 16 vCPUs (AMD EPYC).", "PBEsol single point, with a search for lower electronic states, in the DFT code, 2 runs (96 to 97 atoms): 181 to 206 s each on 8 vCPUs (AMD EPYC).", "RPBE stresses of the perfect crystal, for its lattice, in the DFT code (6 atoms): 59 s on 16 vCPUs (AMD EPYC).", "RPBE single point, with a search for lower electronic states, in the DFT code, 2 runs (96 to 97 atoms): 165 to 172 s each on 8 vCPUs (AMD EPYC).", "r²SCAN single point, with a search for lower electronic states, in the DFT code, 7 runs (168 to 169 atoms): 56 to 110 s each on one H200.", "r²SCAN single point, with a search for lower electronic states, in the DFT code (169 atoms): 1,009 s on 16 vCPUs (AMD EPYC).", "PBEsol single point, with a search for lower electronic states, in the DFT code, 3 runs (169 atoms): 32 to 47 s each on one H100.", "PBEsol single point, with a search for lower electronic states, in the DFT code, 2 runs (168 atoms): 25 to 38 s each on one H200.", "RPBE single point, with a search for lower electronic states, in the DFT code, 3 runs (169 atoms): 32 to 52 s each on one H100.", "RPBE single point, with a search for lower electronic states, in the DFT code, 2 runs (168 atoms): 28 to 40 s each on one H200.", "r²SCAN relaxation, 6 runs (168 to 169 atoms): 19 to 31 s each on one H200.", "r²SCAN relaxation, 6 runs (168 to 169 atoms): 26 to 34 s each on one H100.", "r²SCAN relaxation, 2 runs (168 atoms): 1,288 to 1,912 s each on 16 vCPUs (Intel Xeon).", "r²SCAN single point, with a search for lower electronic states, in the DFT code, 2 runs (169 atoms): 127 to 194 s each on one H100."]}